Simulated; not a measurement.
{"formula": "BeTe0.923S0.077", "space_group": "F-43m", "property": "random alloy", "of": {"alloy": "BeTe1-xSx", "x": 0.077}, "method": {"name": "r²SCAN on a special quasirandom cell of 130 atoms, at 0 K and without the entropy of mixing; the gap is HSE06's without spin–orbit coupling, self-consistent on one k-point, plus what a dense mesh adds in the end members, and with degenerate band edges averaged", "program": "The DFT code, and icet 4.0 for the arrangement", "known_error": "In our tests on 14 alloys of tetrahedral semiconductors, the gap (with spin–orbit coupling, where that was calculated) was on average 0.2 eV narrower than the measured one (mostly at low temperature); and outside the nitrides the bowing was on average 0.1 eV off, and usually too small."}, "notes": ["In our tests two codes' mixing energies differed by up to 1.3 meV per atom, which here would be 0.04 eV in the interaction parameter.", "The distances are means over each shared site's 4 nearest atoms.", "The formation energy is relative to hcp Be, trigonal Te and orthorhombic S₈."], "values": {"band_gap_eV": 2.68, "band_gap_with_spin_orbit_eV": 2.41, "gap_type": "indirect", "valence_top_at": "Γ", "conduction_bottom_at": "X", "bowing_at_this_x_eV": 1.77, "end_members_gaps_in_this_structure_eV": {"BeTe": 2.7, "BeS": 4.09}, "mixing_energy_meV_per_atom": 22.4, "interaction_parameter_eV_per_shared_site": 0.631, "formation_energy_eV_per_atom": -0.501, "density_g_per_cm3": 4.9, "volume_Å3_per_atom": 21.92, "volume_above_vegards_law_percent": 0.0, "mean_nearest_neighbour_distances_Å": {"Be–Te": 2.45, "Be–S": 2.2}}, "structure": {"cell": {"a": 5.597}, "sites": [["Be", "4a", 0, 0, 0], [{"Te": 0.923, "S": 0.077}, "4c", 0.25, 0.25, 0.25]], "relaxed_in": "r²SCAN", "starting_structure": "one between the relaxed BeTe and BeS, both begun in the structure of BeTe, which is a calculated one from the Materials Project"}, "ground_state": {"method": "r²SCAN", "program": "dft", "energy_above_hull_meV_per_atom": 22}, "notes_on_the_results": {"notes": ["The gap with spin–orbit coupling is HSE06's, less the 0.27 eV that the coupling takes from r²SCAN's gap in this cell.", "The structure is the supercell's average, in BeTe's symmetry, and the atoms lie up to 0.29 Å from its sites. A learned potential took the relaxation's first steps, and DFT finished it."]}, "run_times": {"this_property": ["r²SCAN single point, 3 runs (2 atoms): from 3 s (5×5×5 k-mesh) to 4 s (9×9×9 k-mesh) on 4 vCPUs (Intel Xeon), summing to 11 s.", "r²SCAN relaxation (2 atoms, 6×6×6 k-mesh, 4 steps): 5 s on 4 vCPUs (Intel Xeon).", "r²SCAN single point with band energies, 2 runs (2 atoms, 6×6×6 k-mesh): 4 s (bands at 5 k-points) and 6 s (bands at 52 k-points) on 4 vCPUs (Intel Xeon).", "r²SCAN+SOC single point with band energies, 2 runs (2 atoms, 5×5×5 k-mesh): 4 s (bands at 9 k-points) and 5 s (with a search for the band edges over many further k-points) on 4 vCPUs (Intel Xeon).", "The learned potential PET-MAD, first guess at the structure, which DFT may not use (2 atoms): 13 s on 4 vCPUs (AMD EPYC).", "r²SCAN single point, 4 runs (2 atoms): from 4 s (7×7×7 k-mesh, spin-polarised) to 9 s (520 k-points) on 4 vCPUs (AMD EPYC), summing to 24 s.", "r²SCAN relaxation (2 atoms, 7×7×7 k-mesh, 4 steps): 6 s on 4 vCPUs (AMD EPYC).", "r²SCAN relaxation (130 atoms, 2×2×2 k-mesh, 4 steps): 2.0 min on 16 vCPUs (AMD EPYC).", "r²SCAN single point with band energies, 7 runs (2 atoms): from 4 s (7×7×7 k-mesh, bands at 13 k-points) to 6 s (65 k-points, bands at 2 k-points) on 4 vCPUs (AMD EPYC), summing to 33 s.", "r²SCAN single point with band energies (130 atoms, 1 k-point, bands at 4 k-points): 41 s on 16 vCPUs (AMD EPYC).", "The learned potential PET-MAD, relaxations of the shaken end members, with the choice of their supercell (130 atoms): 1.8 min on 4 vCPUs (AMD EPYC).", "HSE06 single point with band energies, 4 runs (2 atoms, bands at 2 k-points): from 5 s (6×6×6 k-mesh) to 10 s (65 k-points) on 16 vCPUs (AMD EPYC), summing to 28 s.", "icet and the learned potential PET-MAD, search for a special quasirandom structure, and its relaxation to start DFT from (130 atoms): 81 s on 4 vCPUs (AMD EPYC).", "r²SCAN+SOC single point with band energies, 2 runs (2 atoms, 65 k-points, bands at 2 k-points): 5 to 9 s each on 4 vCPUs (AMD EPYC).", "r²SCAN+SOC single point with band energies (130 atoms, 1 k-point, bands at 2 k-points): 2.4 min on 16 vCPUs (AMD EPYC).", "HSE06 single point with unfolded bands (130 atoms, 1 k-point, bands at 2 k-points): 25 min on 32 vCPUs (AMD EPYC).", "Together these used 15 vCPU-hours.", "Of these, the runs added for a random alloy's supercell (methods run: r²SCAN, a learned potential, HSE06, r²SCAN+SOC) used 15 vCPU-hours.", "A calculation may also rest on runs that weren't added for it.", "Its runs, timed or not, include those on its pure end members."]}}